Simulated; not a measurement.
{"fragment": "AlCl2", "formula": "AlCl2", "face": "W(110)", "about": "Part of a network of reactions for the thermal atomic layer deposition of W on itself. The slab was cut from the crystal at rev-vdW-DF2's lattice (a = 3.172 Å), and is 6.7 Å thick, with its lowest 50% of atoms held. In rev-vdW-DF2's tests of this slab with Cl, CO and an adatom, a finer k-mesh than the energies' moved an energy of adsorption by up to 0.04 eV (2.1%), a wider cell (where the site was the same) by 0.010 eV (0.5%), and more held layers by 0.02 eV (0.8%), where the percentages are of those energies' mean size.", "method": "Plane-wave PAW DFT. rev-vdW-DF2 made the structures and vibrations, from starts that learned potentials proposed, and r²SCAN+rVV10, optB88-vdW and RPBE are single points on those structures. optB88-vdW is close kin to rev-vdW-DF2, so their agreement shows little, and RPBE has no dispersion, so it binds large fragments too weakly. A star marks what is adsorbed. Each fragment is alone in its cell on a clean face, where a film that grows is crowded and rough. Energies are electronic, with no zero-point energy unless they say so. The slab is W64, with its lowest 32 atoms held, in a cell of 1.14 nm² by 25 Å, with a dipole correction. Its k-mesh is 3×3 for structures and 3×3 for energies, which are extrapolated from a Gaussian smearing of 0.2 eV. Each energy had a search for lower electronic states. rev-vdW-DF2's also tested for a magnet, and the other methods have spin only where it found one. Free molecules and solids were relaxed in rev-vdW-DF2 too, in cells and meshes of their own, and each method has one cutoff for them and the slab. Atoms count as bonded within 1.22 times the sum of their covalent radii plus 0.1 Å, and hollows of different stacking aren't told apart. Wavenumbers are with the slab held still, so by the reduced mass the stretch of a bond to one of its atoms is too low, by up to about half where that atom is much the lighter.", "search": "The learned potential PET-MAD relaxed 112 starts, which were made by docking it at random sites. It then tried 64 changes to the lowest. Another learned potential relaxed 144 more starts. DFT relaxed 6 of the proposed structures.", "known_errors": ["Against 9 binding energies of H, O and small molecules on Ru, Rh and Ir, derived from measurements, the mean absolute error was 0.33 eV (29% of the mean size) in rev-vdW-DF2, 0.49 (43%) in r²SCAN+rVV10, 0.33 (29%) in optB88-vdW and 0.29 (25%) in RPBE. In rev-vdW-DF2, all of them were too strong. RPBE's error is mostly that of NH₃ and two alkanes, which it binds too weakly or not at all. In rev-vdW-DF2, 7 differences between them of over 0.2 eV (0.61 on average) were 25% off, and 100% had the right sign. So rev-vdW-DF2 missed our pass mark (0.2 eV and 25%, with differences under 50% off and 85% right in sign). Trends between faces are barely tested. No measured case had a halogen, a precursor or a large ligand, or was on Mo or a compound.", "In all 26 whole reactions that were checked against tabulated enthalpies (of metal halides, carbonyls and RuO₄), all four methods put the way from the gaseous precursor to the film too far uphill, by a mean 1.6 to 1.9 eV a molecule (47% to 57% of the mean size). Their spread doesn't show this error, and how it's shared among the steps is unknown.", "A random 75 early fragments were searched again, about three times as hard and from another seed. In rev-vdW-DF2 that found a state over 0.1 eV lower (3% of a mean formation energy) in 6 of them, by at most 0.8 eV. The larger ones among them had had about 50 to 65 starts on PET-MAD, where later ones have 112."], "first_starts_that_became_something_else_on_PET-MAD": {"AlCl* + Cl*": 68, "Al* + 2 Cl*": 3}, "formation_energy_eV": {"reaction": "Al(solid) + 2 HCl(g) → AlCl2* + H2(g)", "rev-vdW-DF2": -3.8, "r²SCAN+rVV10": -4.05, "optB88-vdW": -3.95, "RPBE": -2.85, "range": "1.20 eV, 33% of their mean size (0.25 eV without RPBE)", "signs": "agree"}, "in_rev-vdW-DF2": {"bonded": "Al to 3 W; Cl to 1 W (×2)", "bonds_to_the_slab_Å": {"Al1–W(s)": [2.55, 2.83, 2.92], "Cl2–W(s)": [2.63], "Cl3–W(s)": [2.62]}, "own_bonds_Å": {"Al1–Cl2": 2.29, "Al1–Cl3": 2.25}, "bader_charge_e": -0.11, "bader_charges_e": {"Al1": 1.39, "Cl2": -0.75, "Cl3": -0.75}, "work_function_eV": {"clean": 5.02, "with_it": 4.83}, "d_band_centre_of_the_bonded_atoms_when_clean_eV": 0.0, "largest_move_of_a_slab_atom_Å": 0.08, "wavenumbers_cm-1": "63 82 86 136 144 151 239 334 387", "poses_and_their_eV_above_it_on_the_structures_mesh": [["Al to 3 W; Cl to 1 W (×2)", 0.0], ["Al to 4 W; Cl to 1 W", 0.03], ["Al to 3 W; Cl to 2 W; Cl to 1 W", 0.17]], "structure_Å": "Al1 0.00 0.00 2.17; Cl2 -1.99 1.01 2.67; Cl3 -0.60 -2.11 2.66; W(s) -0.81 -1.86 0.07; W(s) -1.73 0.77 0.06; W(s) 1.09 0.79 0.01"}, "doubts": ["Some of these results are doubtful; see the notes after them."], "notes_on_the_results": {"doubts": ["It has a pose 0.23 eV lower in rev-vdW-DF2 that counts as broken, though its Al–Cl distance is only 3.06 Å, so its energy depends on where a bond is taken to end.", "In DFT 3 of its 6 starts didn't stay whole, and the lowest of those became AlCl* + Cl*, so this minimum may be a high and short-lived one, whose energy is no guide to how strongly the face binds it."]}, "run_times": ["a search for a fragment's poses with the learned potential PET-MAD (67 atoms): 186 s on 16 vCPUs (AMD EPYC).", "relaxations with a learned potential, and not DFT (67 atoms): 8 s on one shared H100.", "rev-vdW-DF2 relaxation of a slab, 7 runs (64 to 67 atoms): 78 to 673 s each on 16 vCPUs (AMD EPYC, Intel Xeon).", "rev-vdW-DF2 single point on a slab, with a search for lower electronic states, 4 runs (64 to 67 atoms): 122 to 893 s each on 16 vCPUs (AMD EPYC, Intel Xeon).", "r²SCAN+rVV10 single point on a slab, with a search for lower electronic states, 2 runs (64 to 67 atoms): 151 to 188 s each on 16 vCPUs (AMD EPYC).", "optB88-vdW single point on a slab, with a search for lower electronic states, 2 runs (64 to 67 atoms): 45 to 78 s each on 16 vCPUs (AMD EPYC).", "RPBE single point on a slab, with a search for lower electronic states, 2 runs (64 to 67 atoms): 29 to 137 s each on 16 vCPUs (AMD EPYC, Intel Xeon).", "rev-vdW-DF2 force constants of an adsorbate by finite differences in the DFT code (67 atoms): 479 s on 16 vCPUs (AMD EPYC)."]}